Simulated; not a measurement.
{"formula": "TiTa5W2", "space_group": "I4/mmm", "property": "optical response and colour of a metal", "method": {"name": "r²SCAN", "program": "dft", "known_error": "In our tests on 21 metals, its reflectance near 633 nm missed the measured one by 4 percentage points in the median, but by 19 to 28 in copper, TiN and AuAl₂, and in an earlier test by 38 in VN."}, "notes": ["The spectrum is that of independent particles, without local fields or spin–orbit coupling. The free electrons' damping isn't calculated, but taken as 0.1 eV. The transitions between bands are smeared by 0.1 eV, and their lifetimes, which would smooth peaks and dips, are left out.", "A reflectance is a flat surface's at normal incidence, and the colour is that of its mirror reflection in daylight. They and ε are means over polarisations. The film is free-standing and has that mean ε, and the sunlight is AM1.5G. The sphere is far smaller than the wavelength, and a value for a range is a mean over photon energy. The dip is the lowest clear local minimum from 390 to 750 nm, and its place is only rough.", "The lowest plasmon is taken as the first energy at which ε₁ rises through zero with an ε₂ under 2, or under 5 if that zero is sharp. The strongest peak of energy loss can lie far higher. Over 8 eV ε₁ often grazes zero, so the plasmon can be many eV wide, and another zero could have counted. Its energy hasn't been tested against measurement."], "caution": "The crystal's structure or ground state is in some doubt; see the notes after the results.", "structure": {"cell": {"a": 4.586, "c": 13.183}, "sites": [["Ti", "2a", 0, 0, 0], ["Ta", "2b", 0, 0, 0.5], ["Ta", "8g", 0, 0.5, 0.1304], ["W", "4e", 0, 0, 0.249]], "relaxed_in": "r²SCAN", "starting_structure": "a calculated one from the Alexandria database"}, "values": {"unscreened_plasma_energy_of_free_electrons_eV": 6.05, "least_unscreened_plasma_energy_over_polarisations_eV": 4.99, "polarisation_of_plasmon_and_onset": "across c", "lowest_plasmon_eV": 22.27, "interband_onset_eV": null, "reflectance_percent": {"450 nm": 48, "550 nm": 45, "633 nm": 49, "650 nm": 51}, "permittivity_at_633_nm": {"ε1": -1.1, "ε2": 14}, "dip_in_reflectance": {"wavelength_nm": 520, "reflectance_percent": 45}, "interband_ε2": {"0.5 eV": 94, "0.75 eV": 28, "1 eV": 23, "1.25 eV": 21, "1.5 eV": 15, "2 eV": 14, "3 eV": 17, "5 eV": 19}, "plasmonic_quality_−ε1/ε2_at_633_nm": 0.07, "colour_CIELAB": {"L*": 74, "a*": 3, "b*": -1, "C*": 4}, "sunlight_absorbed_by_an_opaque_piece_percent": 37, "daylight_through_a_10_nm_film_percent": 30, "width_of_hyperbolic_range_eV": 0.0, "absorption_of_a_small_sphere_in_water_um2_per_um3": {"400 to 700 nm": 14, "700 to 1350 nm": 5.5}, "mean_interband_ε2_from_800_to_2500_nm": 29}, "ground_state": {"method": "r²SCAN", "program": "dft", "energy_above_hull_meV_per_atom": 38, "magnetic_order": "none", "kind_of_order_is_decided_in_this_method": false}, "notes_on_the_results": {"notes": ["The free electrons' plasma energy is 6.05 eV (6.5 across c and 5.0 along c). The plasmon is given for light polarised across c, where the crystal conducts best. That polarisation's ε₁ first rises through zero at 1.98 eV, but with an ε₂ of 13 that is too damped to count as a plasmon. The lowest zero that is sharp, or has little loss, is the plasmon at 22.27 eV.", "Up to 8 eV, the mean ε₂ of the transitions between bands has local peaks of 17 at 2.9 eV and 19 at 5.0 eV. For light polarised across c, the ε₂ of the transitions between bands is already over 1 at 0.3 eV, the lowest energy that is looked at, so no onset is given. A clear window, in which it stays under 1 just above the plasmon, is looked for only where the plasmon lies under 5 eV.", "At 633 nm, depending on the polarisation, it reflects 47% across c and 54% along c, a contrast of 7 points.", "The absorption of a small sphere of it in water has no strong, clear peak between 0.5 and 5 eV. The sphere's plasmon needs ε₁ near −3.5 and a small ε₂.", "From 4.86 eV to 5.04 eV, ε₁ is negative for one polarisation and positive for another, and that is the widest of several such stretches. But to count as hyperbolic it has to be larger in size than ε₂ in both, and no such range is 0.05 eV wide. Within that stretch it comes nearest at 4.94 eV, where ε is 1.3 + 18i across c and −1.4 + 20i along c.", "The remaining notes are on the crystal's structure and ground state.", "The magnetic order is undecided, since the lowest states are too close to rank with confidence."]}, "run_times": {"this_property": ["r²SCAN single point with independent-particle optics (8 atoms, 512 k-points, 137 bands, k·p interpolation between the k-points): 94 s on 4 vCPUs (AMD EPYC)."]}}